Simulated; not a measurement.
{"material": "amorphous Zn₄₄Ge₃₀W₂₀In₆ oxide", "nominal_atomic_percent": {"Ge": 10.99, "In": 2.2, "O": 63.37, "W": 7.33, "Zn": 16.12}, "how_its_cells_were_made": "The learned potential PET-MAD-S 1.6 cooled 6 melts of about 99 atoms (starting temperature 2900 to 3900 K) at 64 to 86 K/ps, with its pressure corrected to DFT's, to 45% of their starting temperature, and then to 300 K in a few ps. VASP, in r²SCAN+rVV10 without spin, then relaxed each glass's atoms and volume at 0 K. Springs kept the hot anions from pairing. So fast a quench leaves more disorder than a real glass has, and the composition may really crystallise or unmix.", "cell": "Number 1 of 6. One cell's values scatter about the glass's.", "atoms_in_the_cell": {"Ge": 11, "In": 2, "O": 62, "W": 7, "Zn": 16}, "structure": {"method": "A learned potential's quench, last relaxed in r²SCAN+rVV10 by our DFT code.", "cubic_cell_side_angstrom": 10.875, "positions_angstrom": {"Ge": [[5.56, 2.07, 4.72], [0.86, 0.09, 0.75], [8.99, 3.07, 9.49], [1.27, 3.1, 8.55], [7.58, 7.54, 3.03], [7.51, 10.19, 3.99], [2.18, 7.34, 2.88], [5.28, 0.69, 1.71], [6.62, 9.23, 0.53], [9.17, 10.76, 10.23], [6.27, 3.88, 2.53]], "In": [[3.57, 1.05, 9.48], [9.19, 5.02, 3.71]], "O": [[10.1, 10.05, 0.71], [3.35, 9.82, 5.89], [10.76, 0.32, 6.3], [1.83, 6.95, 6.2], [4.83, 3.35, 8.81], [6.18, 0.38, 4.72], [5.56, 5.55, 2.61], [8.01, 3.58, 2.78], [6.79, 10.6, 1.67], [3.22, 7.61, 1.49], [2.66, 5.82, 3.6], [9.32, 4.1, 0.0], [8.72, 6.31, 2.0], [3.78, 7.97, 7.86], [4.86, 0.13, 8.25], [7.46, 6.38, 9.82], [2.58, 3.52, 1.52], [9.42, 4.94, 8.22], [5.71, 3.81, 4.29], [2.32, 2.72, 9.98], [7.41, 3.14, 8.79], [4.65, 7.03, 5.41], [1.33, 3.6, 6.87], [0.17, 0.49, 9.87], [7.82, 9.56, 10.18], [10.37, 5.29, 5.29], [8.83, 7.72, 7.57], [1.17, 9.41, 8.03], [8.67, 1.56, 10.61], [2.44, 10.7, 10.78], [1.28, 9.99, 2.19], [6.34, 8.97, 6.99], [0.13, 1.56, 4.0], [9.09, 2.59, 5.74], [8.6, 10.31, 5.48], [10.16, 7.11, 10.09], [5.05, 1.34, 0.12], [2.53, 8.49, 4.13], [1.86, 1.28, 7.99], [6.61, 7.71, 1.45], [6.5, 8.72, 4.01], [5.11, 9.02, 10.56], [10.4, 2.57, 8.49], [9.35, 10.57, 8.41], [1.3, 5.69, 0.79], [0.41, 1.71, 1.35], [4.01, 1.54, 5.36], [6.55, 5.48, 7.17], [5.56, 2.08, 2.75], [10.73, 3.81, 2.64], [3.91, 5.44, 10.68], [1.92, 3.58, 4.32], [6.33, 2.51, 6.37], [4.22, 10.36, 2.3], [4.2, 4.3, 6.36], [8.52, 0.8, 3.48], [7.67, 6.45, 4.42], [1.36, 4.77, 9.27], [0.42, 7.33, 2.64], [2.47, 1.31, 3.12], [6.37, 3.98, 0.75], [8.7, 8.98, 3.03]], "W": [[9.62, 1.1, 4.97], [2.38, 4.6, 10.84], [1.45, 2.73, 2.8], [5.67, 3.93, 7.31], [3.27, 7.99, 6.15], [0.43, 0.05, 8.04], [8.97, 6.56, 8.89]], "Zn": [[2.8, 10.36, 3.72], [6.14, 2.74, 10.2], [10.5, 9.11, 2.54], [4.82, 6.57, 1.18], [9.43, 2.73, 1.5], [4.47, 5.44, 4.28], [5.2, 9.1, 8.6], [2.78, 2.82, 5.91], [10.47, 6.54, 1.05], [3.42, 9.34, 0.8], [8.13, 9.57, 7.26], [6.59, 7.3, 5.93], [1.35, 5.46, 5.02], [10.19, 4.02, 6.66], [5.01, 10.72, 6.36], [7.78, 5.3, 0.56]]}}, "density": {"method": "The volume that VASP's r²SCAN+rVV10 gave after the learned potential's quench.", "known_error": "It was 4% from the measured density (root mean square) in 45 oxide glasses and dense films.", "g_per_cm3": 5.62}, "thermal_conductivity": {"method": "Calculated by the harmonic theory of Allen and Feldman, in r²SCAN+rVV10 without spin, by our plane-wave PAW DFT code. That relaxed the cell's atoms again at its volume, to 0.003 eV/Å, and found its force constants by perturbation theory, at 500 eV and Γ. They were interpolated to 4×4×4 wavevectors, with the long-ranged forces of the Born charges. A mode's diffusivity sums its couplings to the others by the heat flux, and we gave that sum's delta function a Gaussian's standard deviation of 1.1 meV, which is four spacings of the lower half of the modes. The modes have Bose–Einstein statistics, and the structure is frozen at every temperature. Anharmonicity, the long free paths of sound waves, any electrons' heat and a film's interfaces are left out.", "known_error": "It usually reads low, and it failed its check on films. For about 55 bulk oxide glasses at room temperature, it gave a median 0.8 of the measured value, and 0.65 to 1.1 for eight in ten. About a quarter of those were measured as diffusivities, which we multiplied by our own heat capacities. For 19 oxide and nitride films the median was 0.8 too, but that range was 0.5 to 1.6, and it predicted the changes between one laboratory's films no better than assuming none. In–Zn and In–Ga–Zn oxides read 0.45 to 0.75, and no oxide of Hf or Zr could be checked. Other temperatures are nearly unchecked, and the cold values can be much lower still, as Si₃N₄'s was at 100 K.", "cautions": ["Some of these results are doubtful; see the notes after them."], "at_300_k_w_per_m_k": 0.582, "along_x_y_and_z_at_300_k_w_per_m_k": [0.561, 0.567, 0.618], "by_temperature_w_per_m_k": {"100 K": 0.345, "150 K": 0.441, "200 K": 0.504, "250 K": 0.549, "300 K": 0.582, "400 K": 0.625, "500 K": 0.649, "600 K": 0.664}, "notes_on_the_results": {"cautions": ["In this cell, some interpolated modes away from Γ are imaginary, and are left out."]}}, "dielectric_response": {"method": "Perturbation theory in r²SCAN+rVV10 by our DFT code, on a shifted 2×2×2 mesh, with the ions' part from the harmonic modes at Γ. One soft mode can dominate that part in a cell.", "known_error": "These weren't themselves checked against measurements. In 356 oxide cells both constants were a median 2% above those of a method in VASP, whose static constant erred by about 25% against measured oxides. That one was 1.6 to 1.8 times too high for five of nine films with much La or Zr, and only 0.4 to 0.6 of the four highest measured constants, those of Nb₂O₅, SrTa₂O₆, LaLuO₃ and a bismuth borate.", "electronic_dielectric_constant": 3.65, "static_dielectric_constant": 16.7, "mean_born_charges_e": {"Ge": 3.56, "In": 3.3, "O": -1.89, "W": 5.0, "Zn": 2.26}}, "run_times": ["r²SCAN+rVV10 relaxation, perturbation theory with a field and Allen–Feldman sums in our DFT code (98 atoms): 595 s on 16 vCPUs (AMD EPYC)."]}